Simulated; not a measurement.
{"formula": "C14H20O6", "space_group": "P-1", "property": "spin–orbit splittings at the band edges", "method": {"name": "r²SCAN with spin–orbit coupling", "program": "dft", "known_error": "In our tests on 11 semiconductors with no atom heavier than tellurium, r²SCAN's split-off energies were typically 5% under the measured ones (in Carrier and Wei, arXiv:cond-mat/0403409), while its gaps are usually too narrow, and its spin splittings have had only one test against measurement (Sakano et al., arXiv:1205.3005)."}, "notes": ["The bands, and so the gap, were made self-consistent with spin–orbit coupling, with no atom moved.", "The crystal has an inversion, which with time reversal keeps every level twofold, so no band's spins are split.", "Coordinates of k are in the reciprocal axes of the conventional cell.", "The remaining notes are on the crystal's structure and ground state.", "In a crystal of molecules, the gap in r²SCAN+rVV10 was typically 35 to 45% narrower than by G₀W₀ in our tests."], "structure": {"cell": {"a": 6.396, "b": 8.243, "c": 7.877, "alpha": 103.27, "beta": 107.91, "gamma": 107.79}, "sites": [["C", "2i", 0.0077, 0.2084, 0.3699], ["C", "2i", 0.1111, 0.4048, 0.8942], ["C", "2i", 0.1025, 0.6956, 0.0728], ["C", "2i", 0.2028, 0.6064, 0.9764], ["C", "2i", 0.2115, 0.8924, 0.1503], ["C", "2i", 0.2071, 0.1646, 0.3356], ["C", "2i", 0.4295, 0.2287, 0.5176], ["H", "2i", 0.0348, 0.8468, 0.5255], ["H", "2i", 0.0695, 0.3673, 0.741], ["H", "2i", 0.0645, 0.3562, 0.4252], ["H", "2i", 0.1549, 0.8499, 0.761], ["H", "2i", 0.2607, 0.3663, 0.9511], ["H", "2i", 0.2533, 0.2183, 0.2312], ["H", "2i", 0.3838, 0.1671, 0.6174], ["H", "2i", 0.4403, 0.8236, 1.0001], ["H", "2i", 0.4305, 0.806, 0.5116], ["H", "2i", 0.5006, 0.3768, 0.5863], ["O", "2i", 0.1058, 0.9654, 0.2498], ["O", "2i", 0.3864, 0.9872, 0.1292], ["O", "2i", 0.393, 0.6899, 0.9451]], "relaxed_in": "r²SCAN+rVV10", "starting_structure": "a measured one from the Crystallography Open Database"}, "values": {"r²SCAN_gap_without_the_coupling_eV": 3.59, "r²SCAN_gap_with_the_coupling_eV": 3.59, "valence_top_at": "zone-boundary point k = (0, 0, 0.5)", "conduction_bottom_at": "near k = (−0.46, 0.25, 0.5)", "valence_spin_splitting_meV": 0, "valence_spin_splitting_coefficient_α_eV_Å": 0, "conduction_spin_splitting_meV": 0, "conduction_spin_splitting_coefficient_α_eV_Å": 0}, "ground_state": {"method": "r²SCAN+rVV10", "program": "dft", "energy_above_hull_meV_per_atom": 150, "magnetic_order": "none"}, "notes_on_the_results": {"notes": ["Without the coupling, neither edge is a threefold level that lies clear of the other bands, so no split-off energy is given.", "The remaining notes are on the crystal's structure and ground state.", "Its volume ends 7% smaller and its cell's c ends 6% shorter than in the measured structure from which it began. The calculation leaves out thermal and zero-point expansion."]}, "run_times": {"this_property": ["r²SCAN single point, 2 runs (40 atoms): 5 s (36 k-points) and 16 s (120 k-points) on 16 vCPUs (Intel Xeon).", "r²SCAN single point with band energies, 3 runs (40 atoms, 36 k-points): from 13 s (bands at 45 k-points) to 16 s (bands at 53 k-points) on 16 vCPUs (Intel Xeon), summing to 44 s.", "r²SCAN+SOC single point with band energies (40 atoms, 36 k-points, with a search for the band edges over many further k-points): 49 s on 16 vCPUs (Intel Xeon).", "Together these used 30 vCPU-minutes."]}}